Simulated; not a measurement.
{"title": "HBr replacing H on (*Ge)₂(*GeH)GeH, on Ge(100)-(2×1), with one H on each dimer atom", "sort": "exchange of an end group", "process": "chemical etching, by neutral molecules or atoms in a vacuum, with no ions, light or solvent", "equation": "(*Ge)₂(*GeH)GeH + HBr(g) → (*Ge)₂(*GeH)GeBr + H₂(g)", "notation": "A star marks an atom that is bound to the rest of the solid, a dot a dangling bond, and (g) one molecule or atom in the gas.", "surface": "Ge(100)-(2×1), with one H on each dimer atom.", "molecules": ["HBr, hydrogen bromide"], "series": [{"series": "A molecule breaks one of a surface atom's bonds (the proton's relay: none; the surface: Ge(100)-(2×1), with one H on each dimer atom; the site: 1; the bond: to H; the atom's end groups: H; the atom's bonds to the solid: 3)", "what_changes": "the etchant", "here": "HBr"}, {"series": "A molecule breaks one of a surface atom's bonds (the etchant: HBr; the proton's relay: none; the atom's end groups: H; the atom's bonds to the solid: 3; the kind of bond: an end group's)", "what_changes": "the surface and its site", "here": "Ge(100)-(2×1), with one H on each dimer atom; site 1; (*Ge)₂(*GeH)GeH; bond to H"}], "method": {"slab": "The slab was cut from the bulk crystal, with 7 atomic layers and an H-capped back. The lowest 2 layers and their H are held. For this record DFT relaxed all but the 32 held atoms of the slab's 80 (Ge₅₆H₂₄), in a periodic cell of 11.31 by 11.31 Å at 90° (1.28 nm²) that is 27.5 Å high. The cell's sides and the held atoms' places were set beforehand, with our DFT code, another plane-wave PAW code.", "dft": "Plane-wave PAW DFT in VASP 6.6.1, with a cutoff of 500 eV, a 2×2 mesh of k-points shifted from Γ by 0.5 and 0.5 of a step, Gaussian smearing of 0.01 eV and a dipole correction. Each gas is one molecule in a box, at the same cutoff. The PAW datasets are VASP's Br_GW, Ge_GW, Ge_d and H_GW, whose projectors are applied in real space on slabs. Of an element's two, the one with the d shell as valence is for its atoms in the bonds that the search named, those that leave, those bound to N, O or F before the step, and a gas's. Structures were converged on r²SCAN+rVV10's own forces, to 0.045 eV/Å unless a doubt says otherwise, by our optimiser, in which a learned potential only chooses the next point. Each energy is then a single point from a fresh start, with its total moment held at a whole number. Where a closed shell on a slab had orbitals that polarise easily, or a narrow gap, a start with opposed moments was tried too, and a triplet if that won, if the gap was narrow or, in r²SCAN+rVV10, if one atom had filled and empty levels close together. A molecule with a small gap was tried at other total moments. Other methods began from r²SCAN+rVV10's moments, and on a slab kept an open shell's total. The lowest state is given, and that search can miss a lower one. The values in HSE06-D3(BJ), rev-vdW-DF2 and RPBE are such single points on r²SCAN+rVV10's structures, and not those methods' own minima or saddles. RPBE has no dispersion term, so can put a state that dispersion binds, as it does a large adsorbed molecule, far too high. Short launches in RPBE start each run, seed its spins, and print the charges of r²SCAN+rVV10's orbitals, which they then hold still. Their energies and forces, of which VASP can warn, aren't used. HSE06's exact exchange is on VASP's coarser grid (PRECFOCK = Fast), which by an estimate puts about 1% of such cases off by 0.02 to 0.05 eV, or over 10% of a small value.", "search": "Paths were searched with the potential PET-MAD (PET-MAD-S 1.6, learned from r²SCAN without spin), with D3(BJ) added. From 1 choice of reacting atoms it relaxed 112 poses with the bonds half made, tried to climb from 16 of them to saddles, and drove the bonds from 10 other starts, and found 26 paths, repeats included. 4 of the lowest paths were then tried in DFT. Each saddle has a negative curvature in DFT, and was followed down on both sides. A lower path, or another reaction altogether, may exist. Any barrier between the gas and the path's start wasn't searched for in DFT. Beside those counts, a second search from 40 new starts, with another learned potential, offered DFT two further paths. The lowest product was also sought by a second search, from new starts. ", "clusters": "A value “on a cluster” is the slab's in HSE06-D3(BJ), plus the named method's less HSE06-D3(BJ)'s on H17BrGe9, which is cut from each structure around the reacting atoms, with H on its 12 cut bonds. A gas is its own cluster. Those runs are PySCF's, all-electron and scalar-relativistic (X2C), with density fitting and no counterpoise correction. The functionals are in x2c-TZVPPall with added diffuse functions, and the VV10 and rVV10 terms are evaluated on densities that were converged without them. Whatever the cluster leaves out, such as most of a molecule's binding by dispersion, stays the hybrid's. As a test of the cut, the change from r²SCAN+rVV10 to HSE06-D3(BJ) in the barrier differs by 0.01 eV between cluster and slab, or 1% of that value. In six steps of deposition, ωB97M-V's values on a cluster lay a mean 0.07 eV (6%) from its values on the whole slab in our DFT code, mostly binding more, and 0.19 eV (25%) for one adsorption.", "zero_point_terms": "They are harmonic, from the vibrations of 8 atoms at and around the reacting bonds, with all the others held. DFT's are from central differences of 0.03 Å, which soften the turning of an X–H, so that a free H₂'s or HF's reads up to about 200i cm⁻¹. "}, "known_errors": ["Where 17 saddles from the same search were set against experiments, mostly for small molecules on silicon and metals, r²SCAN+rVV10's energy from the gas was off by 0.38 eV on average (70% of their mean size), and too low in 16. Against seven measured activation energies of eliminations from silanes, halodisilanes and germanes in the gas, r²SCAN+rVV10 with zero-point terms was off by 0.18 eV on average (8%), and missed our mark on the changes between like reactions (0.28 eV off, or about 100% of their mean size). On those molecules ωB97M-V (7%) and CCSD(T) (5%) met our marks. The highest step of one atom's removal didn't predict the measured activation energies of eight whole etches of Si and SiO₂, and missed our mark. Three of those, all by halogens or their atoms, had a stage for which no path to a stable product was found, and the other five were off by 0.8 eV on average (about 80%). These checks, and any counts of repeated searches, are from calculations in our DFT code, another code. The quickest 26 of 28 steps that were searched afresh in both codes had the same sort of outcome, though in one a search found only a part of the path. Their r²SCAN+rVV10 barriers and other energies differed by a mean 0.018 eV (under 2%), and by at most 0.05 eV but for two reaction energies (0.13 and 0.28 eV), whose searches probably found different products. The other 2 weren't compared.", "In a random 44 steps with a whole barrier, a harder search from another seed moved that by a mean 0.04 eV (3%), and lowered no highest saddle by over 0.05 eV, but in two it found only a barrier 0.3 or 0.5 eV (5 or 48%) higher. Of eight with a partial or stray path, it lowered one by 1.05 eV (75% of those barriers' mean). Of 11 with no barrier, it gave a saddle in one. ", "Energies are electronic ones, extrapolated to no smearing, with no zero-point, thermal or entropy terms and no spin–orbit coupling. They hold for this slab and coverage, and the slab's size wasn't varied for this case."], "reacting_bonds": {"mechanism_searched": "The reacting Ge atom gains Br, and the H atom from which it parts gains H.", "site_and_mechanism": "directly", "bonds_to_form": ["Ge49–Br81", "H73–H82"], "bonds_to_break": ["Br81–H82", "Ge49–H73"]}, "outcome": "Two saddles were found on the path. On the way other bonds change, and later change back (in intermediate 1, Ge37–Ge49 and Ge42–Br81 formed, and Ge37–Ge42 parted). ", "values": [{"quantity": "barrier", "definition": "The energy of saddle 1 less that of the path's start. It's the path's largest rise from a minimum to a later saddle.", "eV": {"r²SCAN+rVV10": 0.94, "HSE06-D3(BJ)": 0.96, "rev-vdW-DF2": 0.7, "RPBE": 0.97, "ωB97M-V on a cluster": 1.03}, "agreement": "The slab's 3 methods with dispersion span 0.26 eV, or 28% of r²SCAN+rVV10's value.", "zero_point_term_to_add_eV": {"r²SCAN+rVV10": -0.03}}, {"quantity": "saddle's energy from the gas", "definition": "The energy of saddle 1 less that of the reactants apart. It's negative where the saddle lies below the gas's level.", "eV": {"r²SCAN+rVV10": 0.74, "HSE06-D3(BJ)": 0.66, "rev-vdW-DF2": 0.49, "RPBE": 1.12, "ωB97M-V on a cluster": 0.8}, "agreement": "The slab's 3 methods with dispersion agree on the sign, and span 0.25 eV, or 34% of r²SCAN+rVV10's value. RPBE, without dispersion, has the same sign as r²SCAN+rVV10.", "zero_point_term_to_add_eV": {"r²SCAN+rVV10": 0.0}}, {"quantity": "reverse barrier", "definition": "The energy of saddle 1 less that of the path's end. It's the largest such rise on the way back from the path's end.", "eV": {"r²SCAN+rVV10": 1.66, "HSE06-D3(BJ)": 1.62, "rev-vdW-DF2": 1.48, "RPBE": 1.8, "ωB97M-V on a cluster": 1.69}, "agreement": "The slab's 3 methods with dispersion span 0.18 eV, or 11% of r²SCAN+rVV10's value.", "zero_point_term_to_add_eV": {"r²SCAN+rVV10": 0.01}}, {"quantity": "largest rise", "definition": "Each method's own largest rise from one state to a later one, between the reactants and the products, among the states that it calculated. In r²SCAN+rVV10 it's from the path's start to saddle 1.", "eV": {"r²SCAN+rVV10": 0.94, "HSE06-D3(BJ)": 0.96, "rev-vdW-DF2": 0.7, "RPBE": 1.12, "ωB97M-V on a cluster": 1.03}, "agreement": "The slab's 3 methods with dispersion span 0.26 eV, or 28% of r²SCAN+rVV10's value.", "zero_point_term_to_add_eV": {"r²SCAN+rVV10": -0.03}}, {"quantity": "adsorption energy", "definition": "The energy of the path's start less that of the reactants apart. It's negative where the gas binds, before it reacts. Only places near the reacting sites were searched.", "eV": {"r²SCAN+rVV10": -0.21, "HSE06-D3(BJ)": -0.3, "rev-vdW-DF2": -0.22, "RPBE": 0.16, "ωB97M-V on a cluster": -0.23}, "agreement": "The slab's 3 methods with dispersion agree on the sign, and span 0.09 eV, or 43% of r²SCAN+rVV10's value. RPBE, without dispersion, has the opposite sign to r²SCAN+rVV10.", "zero_point_term_to_add_eV": {"r²SCAN+rVV10": 0.02}}, {"quantity": "reaction energy", "definition": "The energy of the products apart less that of the reactants apart. It's negative where the step releases energy. The surface after was relaxed from this path's end, and may not be in its lowest form.", "eV": {"r²SCAN+rVV10": -0.89, "HSE06-D3(BJ)": -0.9, "rev-vdW-DF2": -0.93, "RPBE": -0.71, "ωB97M-V on a cluster": -0.83}, "agreement": "The slab's 3 methods with dispersion agree on the sign, and span 0.04 eV, or 4% of r²SCAN+rVV10's value. RPBE, without dispersion, has the same sign as r²SCAN+rVV10.", "zero_point_term_to_add_eV": {"r²SCAN+rVV10": -0.07}}, {"quantity": "reaction energy before anything leaves", "definition": "The energy of the path's end less that of the reactants apart.", "eV": {"r²SCAN+rVV10": -0.92, "HSE06-D3(BJ)": -0.97, "rev-vdW-DF2": -0.99, "RPBE": -0.67, "ωB97M-V on a cluster": -0.89}, "agreement": "The slab's 3 methods with dispersion agree on the sign, and span 0.07 eV, or 8% of r²SCAN+rVV10's value. RPBE, without dispersion, has the same sign as r²SCAN+rVV10.", "zero_point_term_to_add_eV": {"r²SCAN+rVV10": -0.02}}, {"quantity": "desorption energy of what leaves", "definition": "The energy of the products apart less that of the path's end. It includes the surface's relaxation afterwards, and no barrier to it was searched for.", "eV": {"r²SCAN+rVV10": 0.04, "HSE06-D3(BJ)": 0.07, "rev-vdW-DF2": 0.05, "RPBE": -0.04, "ωB97M-V on a cluster": 0.06}, "agreement": "The slab's 3 methods with dispersion agree on the sign, and span 0.03 eV. RPBE, without dispersion, has the opposite sign to r²SCAN+rVV10.", "zero_point_term_to_add_eV": {"r²SCAN+rVV10": -0.05}}], "rate_constants": {"about": "log₁₀ of rates in s⁻¹ over one saddle at one site, by harmonic transition-state theory. Each takes its method's energies, and r²SCAN+rVV10's quantum vibrations of the atoms that the zero-point terms cover, with those under 50 cm⁻¹ raised to that. The spread is that of the methods with dispersion. It isn't the whole error, since tunnelling, other paths, anharmonic motion and the other atoms' entropy are left out. None is given where a barrier is too low for the theory, or from a molecule that the method binds by under 3kT. They haven't been checked against measurements, and aren't rates of growth or etching.", "tables": [{"of": "From the gas over saddle 1. It's for a free site and an ideal gas at 1 Torr, and holds while adsorbed molecules mostly desorb again. None is given where they would mostly fill the site.", "rates": [{"celsius": 25, "log10_per_second": {"r²SCAN+rVV10": -9.2, "HSE06-D3(BJ)": -7.9, "rev-vdW-DF2": -5.0, "RPBE": -15.7, "ωB97M-V on a cluster": -10.2}, "spread_in_decades": 5.2}, {"celsius": 250, "log10_per_second": {"r²SCAN+rVV10": -3.5, "HSE06-D3(BJ)": -2.8, "rev-vdW-DF2": -1.1, "RPBE": -7.3, "ωB97M-V on a cluster": -4.1}, "spread_in_decades": 3.0}, {"celsius": 600, "log10_per_second": {"r²SCAN+rVV10": -0.3, "HSE06-D3(BJ)": 0.1, "rev-vdW-DF2": 1.1, "RPBE": -2.6, "ωB97M-V on a cluster": -0.7}, "spread_in_decades": 1.8}]}, {"of": "From the path's start over saddle 1. The molecule can desorb instead, so this doesn't rank gases by how readily they react.", "rates": [{"celsius": 25, "log10_per_second": {"r²SCAN+rVV10": -2.8, "HSE06-D3(BJ)": -3.1, "rev-vdW-DF2": 1.3, "RPBE": null, "ωB97M-V on a cluster": -4.2}, "spread_in_decades": 5.5}, {"celsius": 250, "log10_per_second": {"r²SCAN+rVV10": 4.1, "HSE06-D3(BJ)": 4.0, "rev-vdW-DF2": 6.4, "RPBE": null, "ωB97M-V on a cluster": 3.3}, "spread_in_decades": 3.1}, {"celsius": 600, "log10_per_second": {"r²SCAN+rVV10": null, "HSE06-D3(BJ)": 7.8, "rev-vdW-DF2": null, "RPBE": null, "ωB97M-V on a cluster": null}}]}]}, "notes": ["A separate search over sites and conformers found no product of this equation alone that lies more than 0.05 eV below this path's."], "states": {"about": "All of these are r²SCAN+rVV10's, unless a key names another method. An atom's number is its place in the cell, and a bonded neighbour is any atom within about 1.3 times the sum of the covalent radii, which at a saddle can be a mere contact. Energies count from the surface before the step, with any arriving gas far away. An imaginary wavenumber is from DFT's curvature along a direction that the optimiser's model gave, so its size is roughly a lower limit. Stiff vibrations are the harmonic ones above 1300 cm⁻¹, of the atoms around the reacting bonds alone. A slab's gap and edges are those of the whole thin slab at its k-points, surface states and underside included, so they aren't the material's own. Those points omit Γ, so they can overstate even the slab's gap, and serve only to compare states. Where a molecule has no bound empty level, its LUMO is a state of its box. The dipole is the whole cell's, and is positive where its positive end is on top. Bader's charges are left out where their basins were doubtful, and on a slab with covalent bonds between like atoms, where their signs can mislead. Hirshfeld's are on another scale, and are usually several times smaller. ", "in_order": [{"state": "the surface before the step", "is": "a minimum", "lengths_Å": {"Ge49–H73": 1.54}, "stiff_vibrations_per_cm": [2051, 2076], "bonded_neighbours_Å": {"Ge49": "H73 1.54, Ge41 2.45, Ge42 2.45, Ge52 2.50", "H73": "Ge49 1.54"}, "hirshfeld_charges_e": {"Ge49": 0.06, "H73": -0.06}, "gap_eV": {"r²SCAN+rVV10": 1.39, "HSE06-D3(BJ)": 1.74}, "band_edges_from_the_vacuum_eV": {"r²SCAN+rVV10": {"highest_filled": -4.92, "lowest_empty": -3.54}, "HSE06-D3(BJ)": {"highest_filled": -5.11, "lowest_empty": -3.36}}, "dipole_e_Å": -0.02}, {"state": "the arriving gas", "is": "a molecule of HBr", "lengths_Å": {"Br81–H82": 1.42}, "stiff_vibrations_per_cm": [2650], "bonded_neighbours_Å": {"Br81": "H82 1.42", "H82": "Br81 1.42"}, "hirshfeld_charges_e": {"Br81": -0.09, "H82": 0.09}, "homo_lumo_gap_eV": {"r²SCAN+rVV10": 6.77, "HSE06-D3(BJ)": 7.31}}, {"state": "the path's start", "is": "a minimum", "energy_eV": -0.21, "lengths_Å": {"Ge49–Br81": 4.18, "H73–H82": 1.72, "Br81–H82": 1.44, "Ge49–H73": 1.56}, "stiff_vibrations_per_cm": [1936, 2079, 2391], "bonded_neighbours_Å": {"Ge49": "H73 1.56, Ge42 2.45, Ge41 2.45, Ge52 2.50", "H73": "Ge49 1.56", "Br81": "H82 1.44", "H82": "Br81 1.44"}, "hirshfeld_charges_e": {"Ge49": 0.06, "H73": -0.06, "Br81": -0.03, "H82": 0.06}, "gap_eV": {"r²SCAN+rVV10": 1.38, "HSE06-D3(BJ)": 1.75}, "dipole_e_Å": -0.11}, {"state": "saddle 1", "is": "a saddle", "energy_eV": 0.74, "lengths_Å": {"Ge49–Br81": 3.63, "H73–H82": 0.78, "Br81–H82": 2.48, "Ge49–H73": 2.23}, "angles_deg": {"H82–Br81–Ge49": 40, "H73–Ge49–Br81": 62, "Br81–H82–H73": 170, "Ge49–H73–H82": 88}, "imaginary_wavenumber_per_cm": 228, "stiff_vibrations_per_cm": [2081, 3820], "bonded_neighbours_Å": {"Ge49": "Ge42 2.41, Ge41 2.43, Ge52 2.50", "H73": "H82 0.78", "Br81": "Ge42 2.94", "H82": "H73 0.78"}, "hirshfeld_charges_e": {"Ge49": 0.16, "H73": 0.0, "Br81": -0.27, "H82": 0.01}, "gap_eV": {"r²SCAN+rVV10": 1.1, "HSE06-D3(BJ)": 1.46}, "dipole_e_Å": -0.23, "other_bonds_since_the_reactants": "Ge42–Br81 formed"}, {"state": "intermediate 1", "is": "a minimum", "energy_eV": 0.31, "lengths_Å": {"Ge49–Br81": 3.95, "H73–H82": 0.75, "Br81–H82": 3.39, "Ge49–H73": 3.44}, "other_bonds_since_the_reactants": "Ge37–Ge49 and Ge42–Br81 formed, and Ge37–Ge42 parted"}, {"state": "saddle 2", "is": "a saddle", "energy_eV": 0.65, "lengths_Å": {"Ge49–Br81": 3.36, "H73–H82": 0.75, "Br81–H82": 3.37, "Ge49–H73": 3.3}, "angles_deg": {"H82–Br81–Ge49": 55, "H73–Ge49–Br81": 76, "Br81–H82–H73": 161, "Ge49–H73–H82": 68}, "stiff_vibrations_per_cm": [2086, 4327], "bonded_neighbours_Å": {"Ge49": "Ge42 2.38, Ge41 2.43, Ge52 2.50", "H73": "H82 0.75", "Br81": "Ge42 2.70", "H82": "H73 0.75"}, "hirshfeld_charges_e": {"Ge49": 0.13, "H73": -0.01, "Br81": -0.23, "H82": -0.01}, "gap_eV": {"r²SCAN+rVV10": 0.81, "HSE06-D3(BJ)": 1.16}, "dipole_e_Å": -0.24, "other_bonds_since_the_reactants": "Ge42–Br81 formed"}, {"state": "the path's end", "is": "a minimum", "energy_eV": -0.92, "lengths_Å": {"Ge49–Br81": 2.35, "H73–H82": 0.75, "Br81–H82": 3.04, "Ge49–H73": 4.29}, "stiff_vibrations_per_cm": [2094, 4343], "bonded_neighbours_Å": {"Ge49": "Br81 2.35, Ge42 2.45, Ge41 2.45, Ge52 2.51", "H73": "H82 0.75", "Br81": "Ge49 2.35", "H82": "H73 0.75"}, "hirshfeld_charges_e": {"Ge49": 0.09, "H73": -0.01, "Br81": -0.13, "H82": -0.02}, "gap_eV": {"r²SCAN+rVV10": 1.39, "HSE06-D3(BJ)": 1.75}, "dipole_e_Å": -0.23}, {"state": "the surface after the step", "is": "a minimum", "lengths_Å": {"Ge49–Br81": 2.35}, "stiff_vibrations_per_cm": [2089], "bonded_neighbours_Å": {"Ge49": "Br81 2.35, Ge41 2.45, Ge42 2.45, Ge52 2.51", "Br81": "Ge49 2.35"}, "hirshfeld_charges_e": {"Ge49": 0.08, "Br81": -0.14}, "gap_eV": {"r²SCAN+rVV10": 1.39, "HSE06-D3(BJ)": 1.75}, "band_edges_from_the_vacuum_eV": {"r²SCAN+rVV10": {"highest_filled": -5.22, "lowest_empty": -3.82}, "HSE06-D3(BJ)": {"highest_filled": -5.41, "lowest_empty": -3.66}}, "dipole_e_Å": -0.23}, {"state": "the leaving gas", "is": "a molecule of H₂", "lengths_Å": {"H73–H82": 0.74}, "stiff_vibrations_per_cm": [4378], "bonded_neighbours_Å": {"H73": "H82 0.74", "H82": "H73 0.74"}, "hirshfeld_charges_e": {"H73": 0.0, "H82": 0.0}, "homo_lumo_gap_eV": {"r²SCAN+rVV10": 10.87, "HSE06-D3(BJ)": 11.47}}]}, "structures": {"about": "Positions in Å of the reacting groups and the atoms that hold them, with the vacuum along +z. The minima and saddles are r²SCAN+rVV10's. The slab is periodic in its plane, so two bonded atoms may be printed a cell apart.", "the path's start": "Ge41 4.31 4.16 14.01; Ge42 7.17 7.00 14.03; Ge49 6.20 5.11 15.25; Ge52 7.97 3.35 15.28; H73 5.82 5.47 16.71; Br81 5.65 8.47 17.67; H82 5.75 7.10 17.25", "saddle 1": "Ge41 4.25 4.13 13.98; Ge42 7.11 7.15 14.20; Ge49 6.29 5.02 14.98; Ge52 8.05 3.26 15.24; H73 5.99 5.10 17.19; Br81 5.63 8.25 16.49; H82 5.88 5.86 17.12", "saddle 2": "Ge41 4.30 4.15 13.96; Ge42 7.03 7.26 14.35; Ge49 6.32 5.07 14.96; Ge52 8.04 3.28 15.25; H73 5.45 4.15 18.00; Br81 5.58 7.95 16.52; H82 5.43 4.89 17.92", "the path's end": "Ge41 4.29 4.14 14.02; Ge42 7.16 7.01 14.00; Ge49 6.19 5.13 15.22; Ge52 7.97 3.35 15.30; H73 5.79 2.18 18.31; Br81 5.59 5.83 17.38; H82 5.71 2.91 18.24"}, "run_times": ["search for the step's paths with the learned potential PET-MAD and D3(BJ) (82 atoms): 862 s on 16 vCPUs (AMD EPYC).", "starts for a second search with the learned potential PET-MAD and D3(BJ) (82 atoms): 253 s on 8 vCPUs (AMD EPYC).", "searches for saddles and their ends with a learned potential, and not DFT (82 atoms): 39 s on one shared H100.", "single points on a second search's paths with the learned potential PET-MAD and D3(BJ) (82 atoms): 47 s on 4 vCPUs (AMD EPYC).", "search for the lowest product with the learned potential PET-MAD and D3(BJ) (82 atoms): 90 s on 16 vCPUs (AMD EPYC).", "first guesses at the step's saddles with the learned potential PET-MAD and D3(BJ) (82 atoms): 264 s on 16 vCPUs (Intel Xeon).", "relaxations with a learned potential, and not DFT (80 atoms): 12 s on one shared H100.", "checks of the proposed structures with the learned potential PET-MAD and D3(BJ) (82 atoms): 23 s on 8 vCPUs (AMD EPYC).", "single points of a molecule or a capped cluster in HSE06-D3(BJ), ωB97M-V, r²SCAN+rVV10, in a triple-zeta basis, in PySCF, 6 runs (25 to 27 atoms): 263 to 503 s each on 16 vCPUs (AMD EPYC, Intel Xeon).", "single points of a molecule or a capped cluster in HSE06-D3(BJ), ωB97M-V, r²SCAN+rVV10, in a triple-zeta basis, in PySCF, 2 runs (2 atoms): 4 to 10 s each on 8 vCPUs (AMD EPYC, Intel Xeon)."]}